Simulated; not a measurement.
{"material": "Pm-3m LaAlO₃(110) on Fm-3m NiSi₂(110)", "what": "A dielectric film's permittivity, and the inverse capacitance of its ideal interface, calculated in r²SCAN+rVV10", "check_against_measurements": "The interface capacitance from this method failed its check against measurements, so it is only an ideal, abrupt interface's and shouldn't be taken for a real device's. On six measured capacitors it did worse than guessing, being about 60 m²/F too low for two of amorphous Al₂O₃, for which sapphire stood in, and from 7 too low to 9 too high for the others. The permittivities were far better than guessing, but also missed the bars that were set beforehand: the static one through a few crystals with soft modes, and the electronic one narrowly.", "cell": {"method": "Both lattices are from r²SCAN+rVV10 in VASP, and the electrode is strained to fit the film. This is the pair's smallest fit, whose faces needn't be those that would grow. The learned potential PET-MAD, with D3's dispersion, relaxed 32 placings and chose the endings and how the two lie. r²SCAN+rVV10 in our DFT code then relaxed the stack to 0.01 eV/Å, within any symmetry that it nearly had, and with the electrode's last 3 Å held where that potential left it. The DFT runs have no spin. It wasn't searched for unstable modes, and nothing tests whether the two would react.", "film": {"bulk_lattice_lengths_A": [3.775, 3.775, 3.775], "atoms": 40, "thickness_between_outer_atoms_A": 20.8, "plane_at_the_interface_before_relaxing": "1 O"}, "electrode": {"bulk_lattice_lengths_A": [5.375, 5.375, 5.375], "atoms": 15, "thickness_between_outer_atoms_A": 7.8, "plane_at_the_interface_before_relaxing": "1 Ni and 2 Si", "strain_in_the_plane": "−0.7% and −0.7%"}, "shortest_distance_across": "1.70 Å, from the electrode's Si to the film's O"}, "definitions": "The permittivity is along the film's normal. For a film of thickness t, 1/C per area is t/(ε ε₀) plus this one interface's inverse capacitance, and a capacitor's other interface adds its own. t counts from where the film would begin if all its atoms had the density of its middle, and each Å by which that plane is moved into the film adds 11.29/ε m²/F. A negative value only means that the film acts thinner than t. The added oxide thickness is the same quantity in Å of SiO₂. The electrode's imperfect screening is included. A small part of that, the Fermi level's rise within its bands, was worked out from its levels outside the program. Here t counts from 1.37 Å above the electrode's highest atom. Our DFT code's own output counts t from the input's dielectric_boundary, midway between the two sides, and lacks that small part, so it prints another value.", "with_relaxed_ions": {"method": "r²SCAN+rVV10, on 7×5 k-points with 0.15 eV of Gaussian smearing. A charged sheet over the film draws in 3×10¹² electrons per cm², and the values come from a straight line through the potential's change in the film. The ions relax in its field, at 0 K, with the film free along its normal and in shear but clamped in its plane. Constant forces cancel those that the first relaxation left.", "program": "Our DFT code (PAW, 500 eV)", "known_error": "The permittivity was a median of 4% from measurements at room temperature, on 39 crystals, but four of the five measured above 30 came out 18 to 110% too high. The inverse capacitance failed its check, and in trials on about 40 stacks a thicker film, a tighter relaxation or an electrode's finer k-mesh moved it by up to 0.8 m²/F, but for one that then fell into another structure.", "errors_from_the_lines_bend_and_any_leak_alone": {"permittivity": 0.3, "inverse_capacitance_m2_per_F": 0.04}, "static_permittivity": 29.7, "inverse_interface_capacitance_m2_per_F": 0.0, "added_oxide_thickness_A": 0.0}, "with_frozen_ions": {"method": "r²SCAN+rVV10, on 7×5 k-points with 0.15 eV of Gaussian smearing. A charged sheet over the film draws in 3×10¹² electrons per cm², and the values come from a straight line through the potential's change in the film. The ions are frozen.", "program": "Our DFT code (PAW, 500 eV)", "known_error": "The permittivity was 5% too high on average, against 36 measured crystals. This inverse capacitance wasn't compared with measurements. A k-mesh twice as fine moved it by up to 0.3 m²/F on ten electrodes. VASP repeated it within 0.5 on five of the six stacks that had a value in both codes.", "errors_from_the_lines_bend_and_any_leak_alone": {"permittivity": 0.006, "inverse_capacitance_m2_per_F": 0.04}, "electronic_permittivity": 4.47, "inverse_interface_capacitance_m2_per_F": -0.2, "added_oxide_thickness_A": -0.1}, "bulk_crystal": {"method": "The dielectric response of the film's bulk crystal in r²SCAN+rVV10, along the film's normal, at 0 K and in a fixed cell", "program": "our DFT code", "known_error": "Against measurements, the electronic value was 5% too high on average (41 crystals). The static one was a median of 5% off (43), but up to 60% too high where a mode is soft, and over three times too high in rutile.", "pressure_at_this_lattice_GPa": 0.5, "static_permittivity": 29.5, "electronic_permittivity": 4.48}, "structure": {"about": "As relaxed above. The first 40 atoms are the film's.", "cell_in_the_plane_A": [[3.775, 0.0], [0.0, 5.338]], "symbols": "O La Al O O O La Al O O O La Al O O O La Al O O O La Al O O O La Al O O O La Al O O O La Al O O Ni Si Si Ni Si Si Ni Si Si Ni Si Si Ni Si Si", "positions_A": "1.89 1.65 36.21; 0.00 2.63 35.28; 1.89 0.17 35.14; 0.00 5.21 35.30; 1.89 3.94 34.04; 1.89 1.22 33.67; 3.78 5.31 32.51; 1.89 2.68 32.54; 0.00 2.70 32.54; 1.89 1.44 31.09; 1.89 4.09 31.28; 0.00 2.67 29.85; 1.89 5.35 29.85; 0.00 5.34 29.86; 1.89 3.96 28.57; 1.89 1.28 28.45; 0.00 0.00 27.17; 1.89 2.67 27.18; 0.00 2.67 27.18; 1.89 1.38 25.79; 1.89 4.05 25.89; 0.00 2.67 24.50; 1.89 0.00 24.50; 0.00 0.00 24.50; 1.89 3.96 23.22; 1.89 1.28 23.11; 0.00 0.00 21.83; 1.89 2.67 21.83; 0.00 2.66 21.84; 1.89 1.40 20.41; 1.89 4.07 20.56; 3.78 2.66 19.16; 1.89 5.33 19.16; 0.00 0.01 19.17; 1.89 3.91 17.94; 1.89 1.21 17.67; 0.00 -0.01 16.47; 1.89 2.70 16.54; 0.00 2.61 16.59; 1.89 4.13 15.38; 0.00 0.31 6.12; 1.89 4.23 6.00; 1.89 1.72 6.00; 1.89 2.97 8.05; 0.00 1.64 7.92; 0.00 4.31 7.92; 0.00 0.31 9.83; 1.89 4.31 9.90; 1.89 1.65 9.91; 1.89 3.00 11.85; 0.00 1.70 11.72; 0.00 4.30 11.76; 3.78 0.35 13.44; 1.89 4.43 13.71; 1.89 1.55 13.79"}, "run_times": ["structure search with the learned potential PET-MAD and D3 (55 atoms): 163 s on 16 vCPUs (AMD EPYC).", "r²SCAN+rVV10 relaxation of the stack in our DFT code (55 atoms): 192 s on 16 vCPUs (AMD EPYC).", "r²SCAN+rVV10 gating of the stack with frozen ions in our DFT code (55 atoms): 179 s on 16 vCPUs (AMD EPYC).", "r²SCAN+rVV10 gating of the stack with relaxed ions in our DFT code (55 atoms): 2,219 s on 16 vCPUs (AMD EPYC).", "r²SCAN+rVV10 dielectric response of the bulk crystal in our DFT code (5 atoms): 20 s on 16 vCPUs (AMD EPYC)."]}